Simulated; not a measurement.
{"formula": "CaLaGa2", "space_group": "Amm2", "property": "Bader charges", "method": {"name": "r²SCAN, with Bader's analysis of the density", "program": "our DFT code", "known_error": "In our tests on over 100 crystals, our DFT code's and VASP's mean charges of an element differed by 0.01 e in the median, and by about 0.3 e at most, in perchlorates, where our DFT code's match a calculation with all the electrons."}, "notes": ["A Bader charge is not an oxidation state: in a salt it's usually smaller, and in an alloy it also counts how the atoms share the space.", "Our own script averages the atoms' charges, and gives any maximum of the density on a bond between two like atoms of a non-metal or metalloid to those atoms.", "Electrons between the atoms, as in an electride, count as an atom's unless the density has a maximum there."], "values": {"mean_charges_e": {"Ca": 1.35, "La": 1.29, "Ga": -1.32}, "mean_basin_volumes_Å3": {"Ca": 16.1, "La": 27.4, "Ga": 32.8}}, "structure": {"cell": {"a": 4.266, "b": 4.512, "c": 11.338}, "sites": [["Ca", "2a", 0, 0, 0], ["La", "2b", 0.5, 0, 0.2782], ["Ga", "2a", 0, 0, 0.7037], ["Ga", "2b", 0.5, 0, 0.5687]], "relaxed_in": "r²SCAN", "starting_structure": "a calculated one from the Open Quantum Materials Database"}, "ground_state": {"method": "r²SCAN", "program": "our DFT code", "energy_above_hull_meV_per_atom": 22, "magnetic_order": "none"}, "run_times": {"this_property": ["Our DFT code, r²SCAN single point with Bader charges (4 atoms, 1,944 k-points): 59 s on 4 vCPUs (AMD EPYC)."]}}